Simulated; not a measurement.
{"formula": "Sc2IrCu", "space_group": "P4/mmm", "property": "optical response and colour of a metal", "method": {"name": "r²SCAN", "program": "dft", "known_error": "In our tests on 21 metals, its reflectance near 633 nm missed the measured one by 4 percentage points in the median, but by 19 to 28 in copper, TiN and AuAl₂, and in an earlier test by 38 in VN."}, "notes": ["The spectrum is that of independent particles, without local fields or spin–orbit coupling. The free electrons' damping isn't calculated, but taken as 0.1 eV. The transitions between bands are smeared by 0.1 eV, and their lifetimes, which would smooth peaks and dips, are left out.", "A reflectance is a flat surface's at normal incidence, and the colour is that of its mirror reflection in daylight. They and ε are means over polarisations. The film is free-standing and has that mean ε, and the sunlight is AM1.5G. The sphere is far smaller than the wavelength, and a value for a range is a mean over photon energy. The dip is the lowest clear local minimum from 390 to 750 nm, and its place is only rough.", "r²SCAN puts the filled d bands of Cu too high, so any transitions from them begin too low, in a true metal by some tenths of an eV.", "The lowest plasmon is taken as the first energy at which ε₁ rises through zero with an ε₂ under 2, or under 5 if that zero is sharp. The strongest peak of energy loss can lie far higher. Over 8 eV ε₁ often grazes zero, so the plasmon can be many eV wide, and another zero could have counted. Its energy hasn't been tested against measurement."], "values": {"unscreened_plasma_energy_of_free_electrons_eV": 5.31, "least_unscreened_plasma_energy_over_polarisations_eV": 4.67, "polarisation_of_plasmon_and_onset": "across c", "lowest_plasmon_eV": 13.2, "interband_onset_eV": null, "reflectance_percent": {"450 nm": 36, "550 nm": 43, "633 nm": 47, "650 nm": 48}, "permittivity_at_633_nm": {"ε1": -1.1, "ε2": 12}, "dip_in_reflectance": {"wavelength_nm": 460, "reflectance_percent": 36}, "interband_ε2": {"0.5 eV": 45, "0.75 eV": 29, "1 eV": 22, "1.25 eV": 18, "1.5 eV": 18, "2 eV": 11, "3 eV": 10, "5 eV": 13}, "plasmonic_quality_−ε1/ε2_at_633_nm": 0.09, "colour_CIELAB": {"L*": 72, "a*": 2, "b*": 8, "C*": 8}, "sunlight_absorbed_by_an_opaque_piece_percent": 43, "daylight_through_a_10_nm_film_percent": 38, "width_of_hyperbolic_range_eV": 0.0, "absorption_of_a_small_sphere_in_water_um2_per_um3": {"400 to 700 nm": 20, "700 to 1350 nm": 7.4}, "mean_interband_ε2_from_800_to_2500_nm": 24}, "structure": {"cell": {"a": 4.587, "c": 3.179}, "sites": [["Sc", "2e", 0, 0.5, 0.5], ["Ir", "1a", 0, 0, 0], ["Cu", "1c", 0.5, 0.5, 0]], "relaxed_in": "r²SCAN", "starting_structure": "a calculated one from the Open Quantum Materials Database"}, "ground_state": {"method": "r²SCAN", "program": "dft", "energy_above_hull_meV_per_atom": 22, "magnetic_order": "none"}, "notes_on_the_results": {"notes": ["The free electrons' plasma energy is 5.31 eV (5.6 across c and 4.7 along c). The plasmon is given for light polarised across c, where the crystal conducts best. That polarisation's ε₁ first rises through zero at 2.38 eV, but with an ε₂ of 10 that is too damped to count as a plasmon. The lowest zero that is sharp, or has little loss, is the plasmon at 13.20 eV.", "Up to 8 eV, the mean ε₂ of the transitions between bands has a local peak of 14 at 4.7 eV. For light polarised across c, the ε₂ of the transitions between bands is already over 1 at 0.3 eV, the lowest energy that is looked at, so no onset is given. A clear window, in which it stays under 1 just above the plasmon, is looked for only where the plasmon lies under 5 eV.", "The absorption of a small sphere of it in water has no strong, clear peak between 0.5 and 5 eV, but rises to 40 μm² per μm³ by 5 eV. The sphere's plasmon needs ε₁ near −3.5 and a small ε₂.", "From 2.11 eV to 2.37 eV, ε₁ is negative for one polarisation and positive for another, and that is the widest of several such stretches. But to count as hyperbolic it has to be larger in size than ε₂ in both, and no such range is 0.05 eV wide. Within that stretch it comes nearest at 2.17 eV, where ε is −0.83 + 12i across c and 0.77 + 9.8i along c.", "The remaining notes are on the crystal's structure and ground state.", "The crystal lies 22 meV per atom above another structure of this formula, one from the Materials Project in space group Fm-3m."]}, "run_times": {"this_property": ["r²SCAN single point with independent-particle optics (4 atoms, 882 k-points, 441-point k-mesh for the optics, 66 bands, k·p interpolation between the k-points): 35 s on 4 vCPUs (AMD EPYC)."]}}